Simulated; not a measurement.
{"formula": "CaTi8S16", "space_group": "P-3m1", "property": "Bader charges", "method": {"name": "r²SCAN+rVV10, with Bader's analysis of the density", "program": "our DFT code", "known_error": "In our tests on over 100 crystals, our DFT code's and VASP's mean charges of an element differed by 0.01 e in the median, and by about 0.3 e at most, in perchlorates, where our DFT code's match a calculation with all the electrons."}, "notes": ["Sites are numbered by element in the order of the structure's list, and are given only where an element's atoms differ by 0.05 e or more.", "A Bader charge is not an oxidation state: in a salt it's usually smaller, and in an alloy it also counts how the atoms share the space.", "Our own script averages the atoms' charges, and gives any maximum of the density on a bond between two like atoms of a non-metal or metalloid to those atoms.", "Electrons between the atoms, as in an electride, count as an atom's unless the density has a maximum there."], "structure": {"cell": {"a": 6.824, "c": 12.525}, "sites": [["Ca", "1a", 0, 0, 0], ["Ti", "2c", 0, 0, 0.2772], ["Ti", "6i", 0.4978, 0.5022, 0.2719], ["S", "2d", "1/3", "2/3", 0.1562], ["S", "2d", "1/3", "2/3", 0.619], ["S", "6i", 0.167, 0.833, 0.843], ["S", "6i", 0.1673, 0.8327, 0.3846]], "relaxed_in": "r²SCAN+rVV10", "starting_structure": "a calculated one from the Materials Project"}, "values": {"mean_charges_e": {"Ca": 1.54, "Ti": 1.83, "S": -1.01}, "charges_of_unlike_sites_e": {"S1": -0.99, "S2": -0.95, "S3": -1.1, "S4": -0.95}, "mean_basin_volumes_Å3": {"Ca": 13.8, "Ti": 8.8, "S": 26.3}}, "ground_state": {"method": "r²SCAN+rVV10", "program": "our DFT code", "energy_above_hull_meV_per_atom": 0, "magnetic_order": "none"}, "run_times": {"this_property": ["Our DFT code, r²SCAN+rVV10 single point with Bader charges (25 atoms, 243 k-points): 22 s on 16 vCPUs (AMD EPYC)."]}}